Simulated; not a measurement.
{"formula": "LaMg", "space_group": "Pm-3m", "property": "relaxed structure and ground state", "method": {"name": "BEEF-vdW", "program": "VASP 6.6.1", "in_general": "The crystal is relaxed with density functional theory in VASP, a plane-wave PAW code, using BEEF-vdW, a nonlocal van der Waals functional that was trained on molecules, solids and surfaces, with spin. DFT starts from a learned potential's guess (PET-MAD or PET-OMat) where that lies near the starting structure, and from the starting structure too where the guess goes far. A few collinear magnetic orders are tried wherever a moment survives, and the relaxation keeps the starting symmetry unless such an order lowers it. All this is at 0 K, for perfectly ordered crystals, without zero-point energy, spin–orbit coupling or a Hubbard U. VASP gives the energies, forces and stresses, and our own optimiser moves the atoms and the cell, with the stress corrected for the finite cutoff."}, "values": {"volume_Å3_per_atom": 31.53, "density_g_per_cm3": 4.3, "formation_energy_eV_per_atom": -0.116, "band_gap_eV": 0.0, "magnetic_order": "none"}, "structure": {"cell": {"a": 3.98}, "sites": [["La", "1a", 0, 0, 0], ["Mg", "1b", 0.5, 0.5, 0.5]], "relaxed_in": "BEEF-vdW", "starting_structure": "a measured one from the Crystallography Open Database", "before_relaxation": {"space_group": "Pm-3m", "cell": {"a": 3.97}, "sites": [["La", "1a", 0, 0, 0], ["Mg", "1b", 0.5, 0.5, 0.5]]}}, "measured": ["Measured at an unlisted temperature: a = 3.970 Å (Iandelli and Palenzona, Journal of the Less-Common Metals 9, 1, 1965; COD 1523871). The relaxed volume is 0.8% larger."], "notes_on_the_results": {"notes": ["Relaxed LaMg: space group Pm-3m, 2 atoms in the primitive cell, 31.53 Å³ per atom, 4.30 g/cm³", "Neighbours: La has 8 Mg at 3.45 Å and 6 La at 3.98 Å. Mg has 8 La at 3.45 Å [cube]. The shortest Mg–Mg distance is 3.98 Å.", "Formation energy: −0.116 eV per atom, from double hcp La (space group P6_3/mmc) and hcp Mg (space group P6_3/mmc).", "Magnetism: no moments. No lower state came from starting with parallel spins.", "Band gap (BEEF-vdW): none, so it is a metal. The density of states at the Fermi level, averaged over about 0.1 eV, is 1.16 per eV per atom."]}, "run_times": {"this_calculation": ["VASP, BEEF-vdW single point, 3 runs (2 atoms, light settings): from 12 s (5×5×5 k-mesh, spin-polarised) to 15 s (686 k-points) on 16 vCPUs, summing to 42 s.", "The learned potential PET-OMat, finite-difference Hessian to precondition DFT's relaxation, 2 runs (2 atoms): 14 to 16 s each on 4 vCPUs (AMD EPYC).", "VASP, BEEF-vdW relaxation, 2 runs (2 atoms, 3 steps): 37 s (686 k-points) and 53 s (2,048 k-points) on 16 vCPUs (AMD EPYC).", "VASP, BEEF-vdW single point with band energies (2 atoms, 686 k-points, bands at 100 k-points): 21 s on 16 vCPUs (AMD EPYC).", "Together these used 43 vCPU-minutes."]}}